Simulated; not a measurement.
{"formula": "FeNi", "space_group": "C2/m", "property": "plasma frequency and Fermi velocity", "method": {"name": "r²SCAN", "program": "The DFT code and BoltzTraP2 26.3.1", "known_error": "In our tests on 28 metals, its plasma frequencies missed the measured ones by 13% in the median and were mostly too high, most of all in the magnets Fe and FeSn, at 1.7 and 2.6 times the measured."}, "notes": ["BoltzTraP2 interpolated the bands from 1376 irreducible k-points. The sums over the Fermi surface are at 300 K, without spin–orbit coupling. The plasma frequency is Drude's, unscreened. All electrons are taken to have one mean free path λ, which isn't calculated. Correlations that make electrons heavier are left out.", "These are the figures of the magnetic order that is given, and can change much with that order.", "The remaining notes are on the crystal's structure and ground state.", "r²SCAN puts the magnetic metals Cr, Fe and Co too low in energy beside many of their compounds, so one that has been made can seem unstable, most of all where that element is among its competing phases.", "r²SCAN can give a metal moments that are too large, or that the real one lacks, and can choose the wrong order."], "caution": "The crystal's structure or ground state is in some doubt; see the notes after the results.", "structure": {"cell": {"a": 9.332, "b": 2.499, "c": 4.335, "beta": 117.24}, "sites": [["Fe", "4i", 0.1199, 0, 0.2841], ["Ni", "4i", 0.3715, 0, 0.2109]], "relaxed_in": "r²SCAN", "starting_structure": "a calculated one from the Alexandria database"}, "values": {"plasma_frequency_eV": 6.49, "rms_fermi_velocity_1e5_m_per_s": 4.93, "resistivity_times_mean_free_path_1e-16_ohm_m2": 7.76, "lowest_plasma_frequency_eV": 6.01, "highest_plasma_frequency_eV": 7.08, "resistivity_times_mean_free_path_along_best_axis_1e-16_ohm_m2": 5.87, "resistivity_times_mean_free_path_along_worst_axis_1e-16_ohm_m2": 11.0, "spin_polarisation_of_current_percent": 64}, "ground_state": {"method": "r²SCAN", "program": "dft", "energy_above_hull_meV_per_atom": 80, "magnetic_order": "ferromagnetic"}, "notes_on_the_results": {"notes": ["The plasma frequency is 7.08 eV along b, 6.33 at 21° from [101] and 6.01 at 21° from c, with a root mean square of 6.49.", "The resistivity times λ is 5.87 × 10⁻¹⁶ Ω m² along b, 7.98 at 11° from the normal to the bc plane and 11.0 at 11° from c, with a harmonic mean of 7.76.", "The mean plasma frequency is 5.87 eV for the majority spin and 2.77 eV for the minority spin, which add in squares. In these sums the two spins have 0.13 and 0.61 states per eV and atom, with root-mean-square velocities of 10.6 and 2.32 × 10⁵ m/s. With one relaxation time, the current's spin polarisation is 64%, in favour of the majority spin.", "The remaining notes are on the crystal's structure and ground state.", "The crystal lies 80 meV per atom above another structure of this formula, a measured one (COD 9010017) in space group P4/mmm."]}, "run_times": {"this_property": ["r²SCAN single point with band energies, 4 runs (4 atoms, 5,292 k-points, spin-polarised): from 17 s (bands at 688 k-points) to 34 s (bands at 434 k-points) on 16 vCPUs, summing to 1.8 min.", "BoltzTraP2, band interpolation and Boltzmann transport, 2 runs (4 atoms, 9 bands): 19 s (434 irreducible k-points) and 30 s (1,376 irreducible k-points) on 4 vCPUs (AMD EPYC).", "Together these used 32 vCPU-minutes."]}}